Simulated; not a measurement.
{"formula": "Sc2Rh12Si7", "space_group": "P-3", "property": "plasma frequency and Fermi velocity", "method": {"name": "r²SCAN", "program": "The DFT code and BoltzTraP2 26.3.1", "known_error": "In our tests on 28 metals, its plasma frequencies missed the measured ones by 13% in the median and were mostly too high, most of all in the magnets Fe and FeSn, at 1.7 and 2.6 times the measured."}, "notes": ["BoltzTraP2 interpolated the bands from 926 irreducible k-points. The sums over the Fermi surface are at 300 K, without spin–orbit coupling. The plasma frequency is Drude's, unscreened. All electrons are taken to have one mean free path λ, which isn't calculated. Correlations that make electrons heavier are left out."], "structure": {"cell": {"a": 9.608, "c": 3.776}, "sites": [["Sc", "2d", "1/3", "2/3", 0.2495], ["Rh", "6g", 0.0655, 0.4455, 0.7485], ["Rh", "6g", 0.1193, 0.2635, 0.2446], ["Si", "1a", 0, 0, 0], ["Si", "6g", 0.1137, 0.7092, 0.7488]], "relaxed_in": "r²SCAN", "starting_structure": "a calculated one from the Alexandria database"}, "values": {"plasma_frequency_eV": 2.43, "rms_fermi_velocity_1e5_m_per_s": 3.32, "resistivity_times_mean_free_path_1e-16_ohm_m2": 29.6, "lowest_plasma_frequency_eV": 2.2, "highest_plasma_frequency_eV": 2.83, "resistivity_times_mean_free_path_along_best_axis_1e-16_ohm_m2": 22.7, "resistivity_times_mean_free_path_along_worst_axis_1e-16_ohm_m2": 34.9}, "ground_state": {"method": "r²SCAN", "program": "dft", "energy_above_hull_meV_per_atom": 10, "magnetic_order": "none"}, "notes_on_the_results": {"notes": ["The plasma frequency is 2.20 eV in the ab plane and 2.83 along c, with a root mean square of 2.43. On their own k-mesh, these sums have 0.29 states per eV and atom at the Fermi level.", "The resistivity times λ is 34.9 × 10⁻¹⁶ Ω m² in the ab plane and 22.7 along c, with a harmonic mean of 29.6."]}, "run_times": {"this_property": ["r²SCAN single point with band energies, 8 runs (21 atoms, 176 k-points): from 16 s (bands at 55 k-points) to 47 s (bands at 320 k-points) on 16 vCPUs (AMD EPYC), summing to 4.1 min.", "BoltzTraP2, band interpolation and Boltzmann transport, 4 runs (21 atoms, 7 bands): from 3 s (55 irreducible k-points) to 6 s (926 irreducible k-points) on 4 vCPUs (AMD EPYC), summing to 16 s.", "Together these used 67 vCPU-minutes."]}}